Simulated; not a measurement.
{"series": "The ions of RuHₙ(CO), in the gas", "what_changes": "the number of H ligands, n", "about": "These values are gathered from the members' own records, and the series may have further members that aren't given here. A pair of members is compared in the methods that have both. The methods disagree on it if two put it in opposite orders, each by more than any stated margin, and it's otherwise too close to tell if one is within that margin. Signs are counted likewise. A percentage is null where the mean size is within the margin. Agreement between methods doesn't show that they're right.", "quantities": [{"quantity": "the vertical ionisation energy, in eV", "methods_and_checks": ["Single points in PySCF, in a triple-zeta basis with diffuse functions (quadruple zeta for CCSD(T)), on ωB97X-D3(BJ) structures, with a shared spin–orbit shift and, unless the value is vertical, zero-point energy. A member may never have been made. The check that follows covers only the members that are marked as within it. On 24 measured vertical ionisation energies of transition metals' compounds (d⁰ and d¹⁰ halides and oxides, metallocenes and two carbonyls), ωB97M-V is off by a mean of 0.22 eV (2.3%), which passes the limit of 5% that was set beforehand, as do its trends."], "members": [{"member": "Ru(CO)", "ωB97M-V": 7.68, "PBE0-D3(BJ)": 7.75, "r²SCAN-D4": 7.87, "B2GP-PLYP-D3(BJ)": 7.85, "CCSD(T)": 7.7}, {"member": "RuH(CO)", "ωB97M-V": 8.09, "PBE0-D3(BJ)": 8.14, "r²SCAN-D4": 8.22, "B2GP-PLYP-D3(BJ)": 8.26, "CCSD(T)": 8.18}, {"member": "RuH2(CO)", "ωB97M-V": 8.52, "PBE0-D3(BJ)": 8.57, "r²SCAN-D4": 8.61, "B2GP-PLYP-D3(BJ)": 8.71, "CCSD(T)": 8.66}], "agreement": {"margin": 0.05, "all methods": {"on_each_member's_sign": {"agree": 3, "disagree": 0}, "on_each_pair's_order": {"agree": 3, "disagree": 0}}, "PBE0-D3(BJ) against ωB97M-V": {"on_each_member's_sign": {"agree": 3, "disagree": 0}, "on_each_pair's_order": {"agree": 3, "disagree": 0}, "mean_difference": 0.0567, "mean_absolute_difference_as_percent_of_the_mean_size": 0.7, "mean_absolute_difference_in_changes_between_members_as_percent_of_their_mean_size": 2.4}, "r²SCAN-D4 against ωB97M-V": {"on_each_member's_sign": {"agree": 3, "disagree": 0}, "on_each_pair's_order": {"agree": 3, "disagree": 0}, "mean_difference": 0.137, "mean_absolute_difference_as_percent_of_the_mean_size": 1.7, "mean_absolute_difference_in_changes_between_members_as_percent_of_their_mean_size": 11.9}, "B2GP-PLYP-D3(BJ) against ωB97M-V": {"on_each_member's_sign": {"agree": 3, "disagree": 0}, "on_each_pair's_order": {"agree": 3, "disagree": 0}, "mean_difference": 0.177, "mean_absolute_difference_as_percent_of_the_mean_size": 2.2, "mean_absolute_difference_in_changes_between_members_as_percent_of_their_mean_size": 2.4}, "CCSD(T) against ωB97M-V": {"on_each_member's_sign": {"agree": 3, "disagree": 0}, "on_each_pair's_order": {"agree": 3, "disagree": 0}, "mean_difference": 0.0833, "mean_absolute_difference_as_percent_of_the_mean_size": 1.0, "mean_absolute_difference_in_changes_between_members_as_percent_of_their_mean_size": 14.3}}}, {"quantity": "the adiabatic ionisation energy, in eV", "methods_and_checks": ["Single points in PySCF, in a triple-zeta basis with diffuse functions (quadruple zeta for CCSD(T)), on ωB97X-D3(BJ) structures, with a shared spin–orbit shift and, unless the value is vertical, zero-point energy. A member may never have been made. Each ion has the lowest form that any start reached. Other isomers weren't searched for, and may lie lower. The check that follows covers only the members that are marked as within it. On 23 measured adiabatic ionisation energies of transition metals' compounds (small oxides, carbonyls, Cp compounds and three monofluorides), ωB97M-V is off by a mean of 0.22 eV (2.9%), which passes the limit of 5% that was set beforehand, as do its trends."], "members": [{"member": "Ru(CO)", "ωB97M-V": 7.4, "PBE0-D3(BJ)": 7.59, "r²SCAN-D4": 7.8, "B2GP-PLYP-D3(BJ)": 7.68, "CCSD(T)": 7.53}, {"member": "RuH(CO)", "ωB97M-V": 7.88, "PBE0-D3(BJ)": 8.02, "r²SCAN-D4": 8.16, "B2GP-PLYP-D3(BJ)": 8.15, "CCSD(T)": 8.05}, {"member": "RuH2(CO)", "note": "RuH2(CO)⁺ has 1 new H–H contact at a bonding distance (0.91 Å). So this value isn't comparable with an intact ion's. The quartet of RuH2(CO)⁺ lies too close to its doublet to be sure of its spin.", "ωB97M-V": 7.95, "PBE0-D3(BJ)": 8.11, "r²SCAN-D4": 8.33, "B2GP-PLYP-D3(BJ)": 8.32, "CCSD(T)": 8.29}], "agreement": {"margin": 0.05, "all methods": {"on_each_member's_sign": {"agree": 3, "disagree": 0}, "on_each_pair's_order": {"agree": 3, "disagree": 0}}, "PBE0-D3(BJ) against ωB97M-V": {"on_each_member's_sign": {"agree": 3, "disagree": 0}, "on_each_pair's_order": {"agree": 3, "disagree": 0}, "mean_difference": 0.163, "mean_absolute_difference_as_percent_of_the_mean_size": 2.1, "mean_absolute_difference_in_changes_between_members_as_percent_of_their_mean_size": 9.1}, "r²SCAN-D4 against ωB97M-V": {"on_each_member's_sign": {"agree": 3, "disagree": 0}, "on_each_pair's_order": {"agree": 3, "disagree": 0}, "mean_difference": 0.353, "mean_absolute_difference_as_percent_of_the_mean_size": 4.6, "mean_absolute_difference_in_changes_between_members_as_percent_of_their_mean_size": 21.8}, "B2GP-PLYP-D3(BJ) against ωB97M-V": {"on_each_member's_sign": {"agree": 3, "disagree": 0}, "on_each_pair's_order": {"agree": 3, "disagree": 0}, "mean_difference": 0.307, "mean_absolute_difference_as_percent_of_the_mean_size": 4.0, "mean_absolute_difference_in_changes_between_members_as_percent_of_their_mean_size": 18.2}, "CCSD(T) against ωB97M-V": {"on_each_member's_sign": {"agree": 3, "disagree": 0}, "on_each_pair's_order": {"agree": 3, "disagree": 0}, "mean_difference": 0.213, "mean_absolute_difference_as_percent_of_the_mean_size": 2.8, "mean_absolute_difference_in_changes_between_members_as_percent_of_their_mean_size": 38.2}}}, {"quantity": "the adiabatic electron affinity, in eV", "methods_and_checks": ["Single points in PySCF, in a triple-zeta basis with diffuse functions (quadruple zeta for CCSD(T)), on ωB97X-D3(BJ) structures, with a shared spin–orbit shift and, unless the value is vertical, zero-point energy. A member may never have been made. Each ion has the lowest form that any start reached. Other isomers weren't searched for, and may lie lower. The check that follows covers only the members that are marked as within it. On 36 measured adiabatic electron affinities of transition metals' compounds (mostly oxides and carbonyls, with only two halides), ωB97M-V is off by a mean of 0.20 eV (9.8%), which passes the limit of 12% that was set beforehand, as do its trends."], "members": [{"member": "Ru(CO)", "note": "ωB97M-V is 0.42 eV from CCSD(T) for this value, so the main value is unsure. In the reference determinant of CCSD(T), Ru(CO)⁻ is a mixture of spins (⟨S²⟩ is 1.14, against 0.75 for a pure doublet), which makes CCSD(T) and B2GP-PLYP-D3(BJ) less sure.", "ωB97M-V": 0.92, "PBE0-D3(BJ)": 1.03, "r²SCAN-D4": 1.2, "B2GP-PLYP-D3(BJ)": 1.07, "CCSD(T)": 1.33}, {"member": "RuH(CO)", "note": "The methods disagree on the spin of RuH(CO)⁻: the singlet is lower in r²SCAN-D4, by up to 0.35 eV. The relaxed RuH(CO)⁻ is taken as the triplet in every method. In r²SCAN-D4 the vertical affinity is above the adiabatic one, by up to 0.28 eV in electronic energy, which a method's own lowest structures and states couldn't give. These are single points on ωB97X-D3(BJ)'s, so at least one of the two values is poor there. Its own record has more doubts.", "ωB97M-V": 1.01, "PBE0-D3(BJ)": 0.87, "r²SCAN-D4": 0.68, "B2GP-PLYP-D3(BJ)": 1.04, "CCSD(T)": 1.12}, {"member": "RuH2(CO)", "ωB97M-V": 1.01, "PBE0-D3(BJ)": 1.02, "r²SCAN-D4": 1.03, "B2GP-PLYP-D3(BJ)": 1.06, "CCSD(T)": 1.06}], "agreement": {"margin": 0.05, "all methods": {"on_each_member's_sign": {"agree": 3, "disagree": 0}, "on_each_pair's_order": {"agree": 0, "disagree": 3}}, "PBE0-D3(BJ) against ωB97M-V": {"on_each_member's_sign": {"agree": 3, "disagree": 0}, "on_each_pair's_order": {"agree": 0, "disagree": 1, "too_close_to_tell": 2}, "mean_difference": -0.00667, "mean_absolute_difference_as_percent_of_the_mean_size": 8.8, "mean_absolute_difference_in_changes_between_members_as_percent_of_their_mean_size": 277.8}, "r²SCAN-D4 against ωB97M-V": {"on_each_member's_sign": {"agree": 3, "disagree": 0}, "on_each_pair's_order": {"agree": 0, "disagree": 2, "too_close_to_tell": 1}, "mean_difference": -0.01, "mean_absolute_difference_as_percent_of_the_mean_size": 21.4, "mean_absolute_difference_in_changes_between_members_as_percent_of_their_mean_size": 677.8}, "B2GP-PLYP-D3(BJ) against ωB97M-V": {"on_each_member's_sign": {"agree": 3, "disagree": 0}, "on_each_pair's_order": {"agree": 0, "disagree": 0, "too_close_to_tell": 3}, "mean_difference": 0.0767, "mean_absolute_difference_as_percent_of_the_mean_size": 7.8, "mean_absolute_difference_in_changes_between_members_as_percent_of_their_mean_size": 133.3}, "CCSD(T) against ωB97M-V": {"on_each_member's_sign": {"agree": 3, "disagree": 0}, "on_each_pair's_order": {"agree": 0, "disagree": 2, "too_close_to_tell": 1}, "mean_difference": 0.19, "mean_absolute_difference_as_percent_of_the_mean_size": 19.4, "mean_absolute_difference_in_changes_between_members_as_percent_of_their_mean_size": 400.0}}}, {"quantity": "the peak of the total cross section for ionisation by electrons, in Å²", "methods_and_checks": ["The binary-encounter-Bethe (BEB) model, on PySCF's Hartree–Fock orbitals with its threshold moved to DFT's ionisation energy, or on G₀W₀'s levels from ωB97X-D3(BJ). Both have core potentials beyond Ne. On 1 measured peak cross section of a transition metal's compound, BEB on Hartree–Fock's levels is off by 0.30 Å² (2.0%), but that is too few to judge."], "members": [{"member": "Ru(CO)", "BEB on Hartree–Fock's levels": 9.43, "BEB on G₀W₀'s levels": 11.1}, {"member": "RuH(CO)", "BEB on Hartree–Fock's levels": 9.26, "BEB on G₀W₀'s levels": 11.0}, {"member": "RuH2(CO)", "BEB on Hartree–Fock's levels": 9.58, "BEB on G₀W₀'s levels": 11.0}], "agreement": {"BEB on G₀W₀'s levels against BEB on Hartree–Fock's levels": {"on_each_member's_sign": {"agree": 3, "disagree": 0}, "on_each_pair's_order": {"agree": 1, "disagree": 1, "too_close_to_tell": 1}, "mean_difference": 1.61, "mean_absolute_difference_as_percent_of_the_mean_size": 17.1, "mean_absolute_difference_in_changes_between_members_as_percent_of_their_mean_size": 100.0}}}, {"quantity": "the mean static electronic polarisability, in Å³", "methods_and_checks": ["ωB97M-V without its VV10 term, in PySCF, with all electrons in x2c-TZVPPall and diffuse functions. The polarisability is the electronic part alone, from the dipole in small static fields. The check that follows covers only the members that are marked as within it. On 16 measured polarisabilities (of hydrides, halides, three metallocenes and OsO4), ωB97M-V is off by a mean of 0.31 Å³ (3.6%), which passes the limit of 6% that was set beforehand, as do its trends."], "members": [{"member": "Ru(CO)", "ωB97M-V": 8.11}, {"member": "RuH(CO)", "ωB97M-V": 7.74}, {"member": "RuH2(CO)", "ωB97M-V": 7.63}]}]}